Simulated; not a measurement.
{"formula": "Sc2TiO5", "space_group": "Cmc2_1", "property": "shifts of the vibrations at Γ with pressure", "method": {"name": "harmonic modes at Γ, from force constants by perturbation theory in r²SCAN, in cells with 2% less and more volume, with the shape and atoms relaxed", "program": "The DFT code, with our own scripts for the modes and their slopes", "known_error": "In our tests on 14 insulators without moments, half of 62 measured slopes, all under 10 cm⁻¹ per GPa, were met within 0.4, and nine in ten within 1.1."}, "notes": ["A Grüneisen parameter is −d ln ν/d ln V, and a slope is that times the frequency over the bulk modulus, both at zero pressure and 0 K.", "In our tests, two codes' Grüneisen parameters differed by up to 0.15 for lines above 170 cm⁻¹, and mostly by up to 0.4 for those from 90 to 150, and none under 90 was compared. For a line near 90 cm⁻¹ that pressure softens fast, they were −5.9 and −4.4.", "Polar modes are taken at their transverse frequencies.", "The remaining notes are on the crystal's structure and ground state.", "In a wide-gap oxide of Ti, V, Nb, Ta, Mo or W, the gap in r²SCAN is typically 0 to 15% below the measured edge of absorption, by our tests."], "values": {"highest_mode_slope_cm-1_per_GPa": 5.3, "highest_mode_gruneisen_parameter": 1.23, "least_gruneisen_parameter_of_modes_from_50_cm-1": -5.0, "modes": [{"frequency_cm-1": 113, "symmetry": "A2", "allowed_in": "Raman", "gruneisen_parameter": 1.9, "slope_cm-1_per_GPa": 1.2, "kinetic_energy_and_motion": "Ti 67%, O 27%"}, {"frequency_cm-1": 139, "symmetry": "B1", "allowed_in": "Raman and infrared", "gruneisen_parameter": -5.0, "slope_cm-1_per_GPa": -4.0, "kinetic_energy_and_motion": "O 99%"}, {"frequency_cm-1": 139, "symmetry": "A1", "allowed_in": "Raman and infrared", "gruneisen_parameter": 1.7, "slope_cm-1_per_GPa": 1.4, "kinetic_energy_and_motion": "O 38%, Ti 35%, Sc 27%"}, {"frequency_cm-1": 155, "symmetry": "A2", "allowed_in": "Raman", "gruneisen_parameter": 0.1, "slope_cm-1_per_GPa": 0.1, "kinetic_energy_and_motion": "Sc 57%, O 41%"}, {"frequency_cm-1": 166, "symmetry": "B1", "allowed_in": "Raman and infrared", "gruneisen_parameter": 3.9, "slope_cm-1_per_GPa": 3.7, "kinetic_energy_and_motion": "Ti 68%, Sc 24%"}, {"frequency_cm-1": 168, "symmetry": "A2", "allowed_in": "Raman", "gruneisen_parameter": -2.5, "slope_cm-1_per_GPa": -2.4, "kinetic_energy_and_motion": "O 73%, Sc 27%"}, {"frequency_cm-1": 175, "symmetry": "A1", "allowed_in": "Raman and infrared", "gruneisen_parameter": 1.89, "slope_cm-1_per_GPa": 1.9, "kinetic_energy_and_motion": "Sc 72%, O 25%"}, {"frequency_cm-1": 202, "symmetry": "B2", "allowed_in": "Raman and infrared", "gruneisen_parameter": 1.75, "slope_cm-1_per_GPa": 2.0, "kinetic_energy_and_motion": "Sc 60%, Ti 33%"}, {"frequency_cm-1": 223, "symmetry": "B2", "allowed_in": "Raman and infrared", "gruneisen_parameter": 2.11, "slope_cm-1_per_GPa": 2.7, "kinetic_energy_and_motion": "O 39%, Sc 33%, Ti 27%"}, {"frequency_cm-1": 225, "symmetry": "A2", "allowed_in": "Raman", "gruneisen_parameter": 1.5, "slope_cm-1_per_GPa": 2.0, "kinetic_energy_and_motion": "Sc 49%, O 26%, Ti 25%"}, {"frequency_cm-1": 244, "symmetry": "B1", "allowed_in": "Raman and infrared", "gruneisen_parameter": 0.56, "slope_cm-1_per_GPa": 0.8, "kinetic_energy_and_motion": "Sc 89%"}, {"frequency_cm-1": 250, "symmetry": "A1", "allowed_in": "Raman and infrared", "gruneisen_parameter": 2.2, "slope_cm-1_per_GPa": 3.2, "kinetic_energy_and_motion": "Sc 50%, Ti 40%"}, {"frequency_cm-1": 253, "symmetry": "B2", "allowed_in": "Raman and infrared", "gruneisen_parameter": 2.14, "slope_cm-1_per_GPa": 3.1, "kinetic_energy_and_motion": "Sc 49%, O 42%"}, {"frequency_cm-1": 265, "symmetry": "A2", "allowed_in": "Raman", "gruneisen_parameter": -0.93, "slope_cm-1_per_GPa": -1.4, "kinetic_energy_and_motion": "O 70%, Sc 24%"}, {"frequency_cm-1": 270, "symmetry": "B1", "allowed_in": "Raman and infrared", "gruneisen_parameter": -0.95, "slope_cm-1_per_GPa": -1.5, "kinetic_energy_and_motion": "O 84%"}, {"frequency_cm-1": 283, "symmetry": "A1", "allowed_in": "Raman and infrared", "gruneisen_parameter": 1.86, "slope_cm-1_per_GPa": 3.1, "kinetic_energy_and_motion": "O 72%, Sc 24%"}, {"frequency_cm-1": 291, "symmetry": "B2", "allowed_in": "Raman and infrared", "gruneisen_parameter": 1.53, "slope_cm-1_per_GPa": 2.6, "kinetic_energy_and_motion": "O 50%, Sc 35%"}, {"frequency_cm-1": 322, "symmetry": "A1", "allowed_in": "Raman and infrared", "gruneisen_parameter": 2.66, "slope_cm-1_per_GPa": 5.0, "kinetic_energy_and_motion": "O 64%, Sc 24%; stretches Ti–O"}, {"frequency_cm-1": 324, "symmetry": "B2", "allowed_in": "Raman and infrared", "gruneisen_parameter": 1.95, "slope_cm-1_per_GPa": 3.7, "kinetic_energy_and_motion": "O 52%, Sc 43%"}, {"frequency_cm-1": 338, "symmetry": "B2", "allowed_in": "Raman and infrared", "gruneisen_parameter": 1.9, "slope_cm-1_per_GPa": 3.7, "kinetic_energy_and_motion": "O 67%, Ti 19%; stretches Ti–O"}, {"frequency_cm-1": 342, "symmetry": "A1", "allowed_in": "Raman and infrared", "gruneisen_parameter": 1.82, "slope_cm-1_per_GPa": 3.6, "kinetic_energy_and_motion": "O 59%, Sc 37%"}, {"frequency_cm-1": 351, "symmetry": "A1", "allowed_in": "Raman and infrared", "gruneisen_parameter": 1.94, "slope_cm-1_per_GPa": 3.9, "kinetic_energy_and_motion": "O 50%, Sc 39%"}, {"frequency_cm-1": 378, "symmetry": "B2", "allowed_in": "Raman and infrared", "gruneisen_parameter": 1.14, "slope_cm-1_per_GPa": 2.5, "kinetic_energy_and_motion": "O 68%, Sc 30%"}, {"frequency_cm-1": 396, "symmetry": "A1", "allowed_in": "Raman and infrared", "gruneisen_parameter": 1.21, "slope_cm-1_per_GPa": 2.8, "kinetic_energy_and_motion": "O 84%"}, {"frequency_cm-1": 414, "symmetry": "B1", "allowed_in": "Raman and infrared", "gruneisen_parameter": 2.9, "slope_cm-1_per_GPa": 7.0, "kinetic_energy_and_motion": "O 77%, Sc 23%; stretches Ti–O"}, {"frequency_cm-1": 422, "symmetry": "A2", "allowed_in": "Raman", "gruneisen_parameter": 2.84, "slope_cm-1_per_GPa": 6.9, "kinetic_energy_and_motion": "O 85%; stretches Ti–O"}, {"frequency_cm-1": 434, "symmetry": "B2", "allowed_in": "Raman and infrared", "gruneisen_parameter": 1.43, "slope_cm-1_per_GPa": 3.6, "kinetic_energy_and_motion": "O 76%, Sc 22%"}, {"frequency_cm-1": 439, "symmetry": "A1", "allowed_in": "Raman and infrared", "gruneisen_parameter": 1.48, "slope_cm-1_per_GPa": 3.8, "kinetic_energy_and_motion": "O 86%"}, {"frequency_cm-1": 441, "symmetry": "B2", "allowed_in": "Raman and infrared", "gruneisen_parameter": 0.99, "slope_cm-1_per_GPa": 2.5, "kinetic_energy_and_motion": "O 80%, Sc 18%"}, {"frequency_cm-1": 451, "symmetry": "A1", "allowed_in": "Raman and infrared", "gruneisen_parameter": 0.79, "slope_cm-1_per_GPa": 2.1, "kinetic_energy_and_motion": "O 82%"}, {"frequency_cm-1": 459, "symmetry": "B2", "allowed_in": "Raman and infrared", "gruneisen_parameter": 1.07, "slope_cm-1_per_GPa": 2.9, "kinetic_energy_and_motion": "O 94%"}, {"frequency_cm-1": 464, "symmetry": "B2", "allowed_in": "Raman and infrared", "gruneisen_parameter": 0.73, "slope_cm-1_per_GPa": 2.0, "kinetic_energy_and_motion": "O 55%, Ti 28%, Sc 17%"}, {"frequency_cm-1": 481, "symmetry": "A1", "allowed_in": "Raman and infrared", "gruneisen_parameter": 0.9, "slope_cm-1_per_GPa": 2.5, "kinetic_energy_and_motion": "O 37%, Ti 35%, Sc 28%"}, {"frequency_cm-1": 497, "symmetry": "A1", "allowed_in": "Raman and infrared", "gruneisen_parameter": 1.08, "slope_cm-1_per_GPa": 3.1, "kinetic_energy_and_motion": "O 87%"}, {"frequency_cm-1": 527, "symmetry": "B2", "allowed_in": "Raman and infrared", "gruneisen_parameter": 1.25, "slope_cm-1_per_GPa": 3.8, "kinetic_energy_and_motion": "O 77%, Sc 18%; stretches Ti–O"}, {"frequency_cm-1": 530, "symmetry": "A2", "allowed_in": "Raman", "gruneisen_parameter": 2.05, "slope_cm-1_per_GPa": 6.3, "kinetic_energy_and_motion": "O 86%"}, {"frequency_cm-1": 534, "symmetry": "A1", "allowed_in": "Raman and infrared", "gruneisen_parameter": 0.88, "slope_cm-1_per_GPa": 2.7, "kinetic_energy_and_motion": "O 79%, Ti 16%; stretches Ti–O"}, {"frequency_cm-1": 556, "symmetry": "B1", "allowed_in": "Raman and infrared", "gruneisen_parameter": 1.78, "slope_cm-1_per_GPa": 5.8, "kinetic_energy_and_motion": "O 95%"}, {"frequency_cm-1": 607, "symmetry": "B1", "allowed_in": "Raman and infrared", "gruneisen_parameter": 1.86, "slope_cm-1_per_GPa": 6.5, "kinetic_energy_and_motion": "O 90%"}, {"frequency_cm-1": 621, "symmetry": "A2", "allowed_in": "Raman", "gruneisen_parameter": 1.72, "slope_cm-1_per_GPa": 6.2, "kinetic_energy_and_motion": "O 93%"}, {"frequency_cm-1": 658, "symmetry": "B2", "allowed_in": "Raman and infrared", "gruneisen_parameter": 0.9, "slope_cm-1_per_GPa": 3.4, "kinetic_energy_and_motion": "O 86%; stretches Ti–O"}, {"frequency_cm-1": 667, "symmetry": "A1", "allowed_in": "Raman and infrared", "gruneisen_parameter": 1.29, "slope_cm-1_per_GPa": 5.0, "kinetic_energy_and_motion": "O 93%"}, {"frequency_cm-1": 725, "symmetry": "B2", "allowed_in": "Raman and infrared", "gruneisen_parameter": 1.16, "slope_cm-1_per_GPa": 4.9, "kinetic_energy_and_motion": "O 81%; stretches Ti–O"}, {"frequency_cm-1": 740, "symmetry": "A1", "allowed_in": "Raman and infrared", "gruneisen_parameter": 1.21, "slope_cm-1_per_GPa": 5.2, "kinetic_energy_and_motion": "O 96%; stretches Ti–O"}, {"frequency_cm-1": 745, "symmetry": "B2", "allowed_in": "Raman and infrared", "gruneisen_parameter": 1.23, "slope_cm-1_per_GPa": 5.3, "kinetic_energy_and_motion": "O 89%; stretches Ti–O"}], "bulk_modulus_GPa": 172, "percent_change_of_axes_for_1_percent_of_volume": {"a": 0.29, "b": 0.32, "c": 0.39}}, "structure": {"cell": {"a": 3.844, "b": 10.14, "c": 10.243}, "sites": [["Sc", "4a", 0, 0.1372, 0], ["Sc", "4a", 0, 0.1943, 0.3129], ["Ti", "4a", 0, 0.1331, 0.6226], ["O", "4a", 0, 0.037, 0.1824], ["O", "4a", 0, 0.054, 0.4551], ["O", "4a", 0, 0.2289, 0.805], ["O", "4a", 0, 0.3008, 0.4958], ["O", "4a", 0, 0.3148, 0.1332]], "relaxed_in": "r²SCAN", "starting_structure": "a calculated one from the Materials Project"}, "ground_state": {"method": "r²SCAN", "program": "dft", "energy_above_hull_meV_per_atom": 0, "magnetic_order": "none"}, "notes_on_the_results": {"notes": ["A separate calculation of its harmonic spectrum, by frozen waves, found no imaginary mode at its own wavevectors."]}, "run_times": {"this_property": ["r²SCAN relaxation in a fixed cell, 6 runs (16 atoms, 192 k-points): from 16 s (2 steps) to 31 s (3 steps) on 16 vCPUs (AMD EPYC), summing to 2.3 min.", "r²SCAN DFPT Γ-point phonons with their ground state, 3 runs (16 atoms, 48 k-points): 27 to 30 s each on 16 vCPUs (AMD EPYC), summing to 84 s.", "Together these used 60 vCPU-minutes."]}}